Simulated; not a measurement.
{"formula": "NaLa2OsO6", "space_group": "P2_1/c", "property": "surface energy and band edges", "of": {"face": "(0 1 0)", "termination": "O, with O at 0.27 Å and La at 0.94 Å beneath it as cut"}, "method": {"name": "r²SCAN on a slab, with HSE06 for the band edges that are marked so", "program": "dft", "known_error": "Magnets with a gap are untested, and on ten faces of other crystals ionisation energies were on average 0.8 eV too low in r²SCAN and 0.4 eV off in HSE06, and up to 1.7 and 1.1 too low."}, "notes": ["The slab was started in the crystal's magnetic order, and no other was tried at the face.", "The band edges are the crystal's own, and leave out the face's states in the gap.", "The moments are sizes, for each element's outermost atoms, however deep those lie. Each is within a sphere whose radius is about 0.4 of its atom's shortest bond, so a change in that bond at the face changes the value by that alone.", "The cut breaks 13.3 La–O (2.45 to 2.71 Å), 4.4 Na–O (2.30 Å) and 4.4 Os–O (1.98 Å) bonds per nm², for the two new faces together.", "The slab's atoms weren't shaken in DFT, so any distortion that orders the orbitals at the face may have been missed. In our tests with a U on six faces whose ions have a choice of orbitals, shaking lowered two surface energies, by 12 and 23%.", "The slab is bare and stoichiometric. A learned potential (PET-OMat) chose its cut and starting positions, from which r²SCAN relaxed it, with its middle held. A reconstruction may have been missed.", "The remaining notes are on the crystal's structure and ground state.", "With spin–orbit coupling a gap in r²SCAN is usually too narrow, so it needn't be nearer the real one than the gap without.", "The magnetic orders were compared without spin–orbit coupling, which is strong on Os, and can change which is lowest.", "r²SCAN can choose the wrong magnetic order, or give one to a crystal that really has none."], "caution": "The crystal's structure or ground state is in some doubt; see the notes after the results.", "values": {"surface_energy_J_per_m2": 1.26, "ionisation_energy_eV": 4.83, "electron_affinity_eV": 3.47, "ionisation_energy_hse06_eV": 5.68, "electron_affinity_hse06_eV": 3.1, "gap_at_face_eV": 1.16, "filled_surface_states_above_valence_top_eV": 0.2, "tensile_surface_stress_averaged_over_directions_N_per_m": 0.1, "outer_atoms_move_out_from_slab_middle_A": {"O": -0.33}, "moment_within_spheres_of_topmost_atoms_μB": {"Os": 1.15}, "their_moment_within_spheres_in_the_crystal_μB": {"Os": 1.36}}, "structure": {"cell": {"a": 5.619, "b": 5.951, "c": 9.771, "beta": 124.52}, "sites": [["Na", "2a", 0, 0, 0], ["La", "4e", 0.2311, 0.0641, 0.7476], ["Os", "2d", 0.5, 0, 0.5], ["O", "4e", 0.1638, 0.176, 0.4511], ["O", "4e", 0.269, 0.7215, 0.4383], ["O", "4e", 0.3765, 0.0425, 0.269]], "relaxed_in": "r²SCAN", "starting_structure": "a measured one from the Crystallography Open Database", "slab": {"atoms": 120, "thickness_A": 17.9, "surface_cell": {"a": 8.05, "b": 11.24, "gamma": 90.6}}}, "ground_state": {"method": "r²SCAN", "program": "dft", "energy_above_hull_meV_per_atom": 0, "magnetic_order": "antiferromagnetic"}, "notes_on_the_results": {"notes": ["Relaxing forms new La–O bonds of 2.21 Å in place of severed ones.", "The values leave out spin–orbit coupling, which takes the crystal's gap from 1.36 to 1.22 eV, and can move both band edges.", "Another cut of this face gives 1.26 J/m².", "The remaining notes are on the crystal's structure and ground state.", "The ground state's band edges weren't searched for again with spin–orbit coupling, so its gap with that may be too wide.", "Without a U, the gap in r²SCAN of a compound with moments on an open d shell can be several times too narrow."]}, "run_times": {"this_property": ["The learned potential PET-OMat, first guess at the structure, which DFT may not use (40 atoms): 10 s on 4 vCPUs (AMD EPYC).", "The learned potential PET-OMat, screening and relaxations of candidate slabs, 5 runs: from 1.9 min (at most 96 atoms, 1 face) to 14 min (at most 200 atoms, 8 faces) on 16 vCPUs, summing to 27 min.", "r²SCAN relaxation in a fixed cell, 8 runs (spin-polarised, cell with vacuum): from 91 s (80 atoms, 4 k-points, 6 steps) to 3.2 min (120 atoms, 6 k-points, 7 steps) on 16 vCPUs, summing to 18 min.", "r²SCAN single point, 19 runs (spin-polarised): from 13 s (40 atoms, 30 k-points) to 6.1 min (120 atoms, 9 k-points, cell with vacuum) on 16 vCPUs, summing to 36 min.", "r²SCAN single point (120 atoms, 49 k-points, spin-polarised, cell with vacuum): 5.4 min on 32 vCPUs (AMD EPYC).", "r²SCAN single point with band energies, 5 runs (spin-polarised): from 11 s (40 atoms, 16 k-points, bands at 1 k-point) to 7.8 min (120 atoms, 12 k-points, bands at 17 k-points, cell with vacuum) on 16 vCPUs (AMD EPYC), summing to 24 min.", "HSE06 single point with band energies (40 atoms, 16 k-points, bands at 1 k-point, spin-polarised): 50 s on 32 vCPUs (Intel Xeon).", "HSE06 single point, 4 runs (80 atoms, 4 k-points, spin-polarised, cell with vacuum): 4.2 to 9.8 min each on 16 vCPUs, summing to 24 min.", "Together these used 38 vCPU-hours.", "These runs were for 6 cuts of its faces together."]}}